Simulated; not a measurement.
{"formula": "Ag4AuSn", "space_group": "Amm2", "property": "optical response and colour of a metal", "method": {"name": "r²SCAN", "program": "dft", "known_error": "In our tests on 21 metals, its reflectance near 633 nm missed the measured one by 4 percentage points in the median, but by 19 to 28 in copper, TiN and AuAl₂, and in an earlier test by 38 in VN."}, "notes": ["The spectrum is that of independent particles, without local fields or spin–orbit coupling. The free electrons' damping isn't calculated, but taken as 0.1 eV. The transitions between bands are smeared by 0.1 eV, and their lifetimes, which would smooth peaks and dips, are left out.", "A reflectance is a flat surface's at normal incidence, and the colour is that of its mirror reflection in daylight. They and ε are means over polarisations. The film is free-standing and has that mean ε, and the sunlight is AM1.5G. The sphere is far smaller than the wavelength, and a value for a range is a mean over photon energy.", "r²SCAN puts the filled d bands of Ag too high, so any transitions from them begin too low, in a true metal by some tenths of an eV.", "The lowest plasmon is taken as the first energy at which ε₁ rises through zero with an ε₂ under 2, or under 5 if that zero is sharp."], "values": {"unscreened_plasma_energy_of_free_electrons_eV": 6.47, "least_unscreened_plasma_energy_over_polarisations_eV": 5.73, "polarisation_of_plasmon_and_onset": "along b", "lowest_plasmon_eV": null, "interband_onset_eV": null, "reflectance_percent": {"450 nm": 67, "550 nm": 77, "633 nm": 80, "650 nm": 80}, "permittivity_at_633_nm": {"ε1": -19, "ε2": 13}, "interband_ε2": {"0.5 eV": 91, "0.75 eV": 95, "1 eV": 46, "1.25 eV": 34, "1.5 eV": 21, "2 eV": 11, "3 eV": 6.7, "5 eV": 4.3}, "plasmonic_quality_−ε1/ε2_at_633_nm": 1.5, "colour_CIELAB": {"L*": 90, "a*": 0, "b*": 8, "C*": 8}, "sunlight_absorbed_by_an_opaque_piece_percent": 22, "daylight_through_a_10_nm_film_percent": 32, "width_of_hyperbolic_range_eV": 0.0, "absorption_of_a_small_sphere_in_water_um2_per_um3": {"400 to 700 nm": 20, "700 to 1350 nm": 2.3}, "mean_interband_ε2_from_800_to_2500_nm": 57}, "structure": {"cell": {"a": 4.753, "b": 3.078, "c": 15.166}, "sites": [["Ag", "2a", 0, 0, 0], ["Ag", "2a", 0, 0, 0.3266], ["Ag", "2b", 0.5, 0, 0.1153], ["Ag", "2b", 0.5, 0, 0.7746], ["Au", "2a", 0, 0, 0.665], ["Sn", "2b", 0.5, 0, 0.4439]], "relaxed_in": "r²SCAN", "starting_structure": "a calculated one from the Alexandria database"}, "ground_state": {"method": "r²SCAN", "program": "dft", "energy_above_hull_meV_per_atom": 66, "magnetic_order": "none"}, "notes_on_the_results": {"notes": ["The free electrons' plasma energy is 6.47 eV (6.5 along a, 7.1 along b and 5.7 along c). The plasmon is given for light polarised along b, where the crystal conducts best. That polarisation's ε₁ first rises through zero at 7.10 eV, but with an ε₂ of 2.5 that is too damped to count as a plasmon. With such a loss a zero counts only if its width is under a fifth of its energy, and this one's width is more than that energy. That polarisation has no plasmon up to 22 eV.", "Up to 8 eV, the mean ε₂ of the transitions between bands has a local peak of 106 at 0.6 eV. For light polarised along b, the ε₂ of the transitions between bands is already over 1 at 0.3 eV, the lowest energy that is looked at, so no onset is given.", "At 633 nm, by axis, ε is −17 + 18i along a, −22 + 8.2i along b and −18 + 12i along c. Depending on the polarisation, it reflects 74% along a, 87% along b and 79% along c, a contrast of 13 points.", "The absorption of a small sphere of it in water has no strong, clear peak between 0.5 and 5 eV, but rises to 101 μm² per μm³ by 5 eV. The sphere's plasmon needs ε₁ near −3.5 and a small ε₂.", "From 7.11 eV to 7.95 eV, ε₁ is negative for one polarisation and positive for another. But to count as hyperbolic it has to be larger in size than ε₂ in both, and no such range is 0.05 eV wide. Within that stretch it comes nearest at 7.52 eV, where ε is −0.22 + 2.6i along a, 0.27 + 2.6i along b and −0.27 + 2.5i along c."]}, "run_times": {"this_property": ["r²SCAN single point with independent-particle optics (6 atoms, 560 k-points, 280-point k-mesh for the optics, 89 bands, k·p interpolation between the k-points): 69 s on 4 vCPUs (AMD EPYC)."]}}